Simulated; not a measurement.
{"formula": "Ni8Sn2Sb", "space_group": "Immm", "property": "electric field gradients and quadrupole couplings", "method": {"name": "r²SCAN", "program": "our DFT code", "known_error": "In our tests on 74 crystals, 83 quadrupole couplings of various elements lay typically 10% from the measured ones, and within 25% four times in five, though small ones can be far off."}, "notes": ["The gradients are for atoms at rest. Vzz is the tensor's principal value of largest size. A coupling is the size of eQVzz/h, for the isotope's tabulated quadrupole moment Q (Stone, IAEA, INDC(NDS)-0833, 2021). A site's number counts its element's sites in the structure's order.", "Spin–orbit coupling is left out, which can move the gradients at and beside Sn and Sb. In our tests it moved some heavy elements' by next to nothing, and Bi's in Bi₂Se₃ by over half."], "caution": "Some of these results are doubtful; see the notes after them.", "values": {"sites": {"Ni1": {"Vzz_1e21_V_per_m2": 3.28, "asymmetry": 0.96, "isotope": "61Ni", "quadrupole_coupling_size_MHz": 12.8, "highest_NQR_line_MHz": 7.33}, "Ni2": {"Vzz_1e21_V_per_m2": -3.8, "asymmetry": 0.05, "isotope": "61Ni", "quadrupole_coupling_size_MHz": 14.9, "highest_NQR_line_MHz": 7.45}, "Ni3": {"Vzz_1e21_V_per_m2": 2.25, "asymmetry": 0.4, "isotope": "61Ni", "quadrupole_coupling_size_MHz": 8.82, "highest_NQR_line_MHz": 4.53}, "Sn": {"Vzz_1e21_V_per_m2": -8.75, "asymmetry": 0.15}, "Sb": {"Vzz_1e21_V_per_m2": -5.87, "asymmetry": 0.35, "Vzz_axis": "along b", "isotope": "121Sb", "quadrupole_coupling_size_MHz": 77.1, "highest_NQR_line_MHz": 22.6}}}, "structure": {"cell": {"a": 3.678, "b": 7.3, "c": 10.965}, "sites": [["Ni", "4g", 0, 0.2368, 0], ["Ni", "4i", 0, 0, 0.1756], ["Ni", "8l", 0, 0.2553, 0.3304], ["Sn", "4j", 0.5, 0, 0.3495], ["Sb", "2b", 0, 0.5, 0.5]], "relaxed_in": "r²SCAN", "starting_structure": "a calculated one from the Alexandria database"}, "ground_state": {"method": "r²SCAN", "program": "our DFT code", "energy_above_hull_meV_per_atom": 55, "magnetic_order": "none"}, "notes_on_the_results": {"notes": ["By Löwdin's projections, Sb's p orbital along the axis of Vzz holds 1.27 electrons, and the two across it 1.21 each on average. These counts move charge from anions to cations, so they compare only between sites with like neighbours, and to about 0.03 electron. In our tests an imbalance of under 0.2 electron followed the gradient poorly.", "The gradient at Ni1, Ni2 and Ni3 is less sure than the known error says. In our repeats of gradients over 0.3 × 10²¹ V/m² that passed our other checks, our DFT code's and VASP's sizes differed by over a quarter at 17 of 48 sites of Ni and 12 of 44 of Ir, against 4% of all others.", "At Ni1, Ni2, Ni3 and Sn, a coarser mesh of k-points may change the gradient by up to a quarter, or by 0.04 × 10²¹ V/m² where it is small.", "Where the asymmetry is near 1, Vzz's sign and axis say little."]}, "run_times": {"this_property": ["Our DFT code, r²SCAN single point with electric field gradients (11 atoms, 1,296 k-points): 12 s on 16 vCPUs (AMD EPYC).", "Our DFT code, r²SCAN single point with electric field gradients (11 atoms, 675 k-points): 47 s on 4 vCPUs (Intel Xeon).", "Our DFT code, r²SCAN single point (11 atoms, 675 k-points): 39 s on 4 vCPUs (AMD EPYC).", "Together these used 8.9 vCPU-minutes."]}}